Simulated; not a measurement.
{"formula": "RbSeBr3", "space_group": "P1", "property": "refractive index and optical absorption", "method": {"name": "r²SCAN+rVV10 by independent particles, moved to HSE06's gap, without excitons, local fields, phonons or spin–orbit coupling", "program": "dft", "known_error": "In our tests on 54 crystals with direct gaps over 1.2 eV, it missed the refractive index measured below the gap by 3% on average, while Abbe numbers were about a quarter too high, and absorption near the edge was often only half the measured."}, "notes": ["Local fields, which are strong in a molecule or a molecular ion, would lower the index most along its bonds, and can halve the birefringence.", "The onsets share the error of HSE06's gap. In our tests on 150 semiconductors to which it gave 1 to 4 eV, HSE06 missed the measured gap by 0.3 eV on average, and was up to about 1 eV too narrow in ionic ones.", "Coordinates of k are in the reciprocal axes of the conventional cell.", "The remaining notes are on the crystal's structure and ground state.", "The gap of a halide in r²SCAN+rVV10 is typically 25 to 35% too narrow, by our tests."], "caution": "Some of these results are doubtful; see the notes after them.", "structure": {"cell": {"a": 7.381, "b": 8.139, "c": 7.606, "alpha": 108.16, "beta": 109.83, "gamma": 114}, "sites": [["Rb", "1a", 0, 0, 0], ["Rb", "1a", 0.0755, 0.5759, 0.5234], ["Se", "1a", 0.5418, 0.3009, 0.8018], ["Se", "1a", 0.5439, 0.2173, 0.4517], ["Br", "1a", 0.0891, 0.0401, 0.5783], ["Br", "1a", 0.5148, 0.5968, 0.9279], ["Br", "1a", 0.5246, 0.5028, 0.4074], ["Br", "1a", 0.5554, 0.0455, 0.0907], ["Br", "1a", 0.5652, 0.9598, 0.5876], ["Br", "1a", 0.9988, 0.554, 1.0314]], "relaxed_in": "r²SCAN+rVV10", "starting_structure": "a calculated one from the Alexandria database"}, "values": {"refractive_index_at_long_wavelengths": 2.28, "electronic_permittivity": 5.21, "refractive_index_at_589_nm": 2.52, "refractive_index_at_589_nm_by_polarisation": {"at 45° from a": 2.3, "at 16° from c": 2.42, "at 30° from b": 2.82}, "birefringence_at_long_wavelengths": 0.365, "birefringence_at_589_nm": 0.516, "abbe_number": null, "onset_of_direct_absorption_at_1_per_μm_eV": 2.87, "onset_above_band_gap_eV": 0.15, "onset_of_direct_absorption_at_10_per_μm_eV": 2.95, "direct_absorption_at_589_nm_per_μm": 0, "efficiency_of_an_ideal_solar_cell_0.5_μm_thick_by_direct_absorption_percent": 6.7}, "ground_state": {"method": "r²SCAN+rVV10", "program": "dft", "energy_above_hull_meV_per_atom": 80, "magnetic_order": "none"}, "notes_on_the_results": {"notes": ["Every transition is moved up by 0.72 eV, which makes the least direct gap 2.74 eV, as in HSE06. The band gap in HSE06 is 2.72 eV, and without phonons nothing is absorbed between the two.", "The transition across r²SCAN+rVV10's least direct gap, at a point near k = (0.08, 0.5, −0.35), is weak: its Kane energy 2|p|²/m is 0.05 eV, as a mean over polarisations. The first transition at that point whose mean Kane energy is 1 eV or more lies 0.18 eV higher.", "Some polarisation reaches 1 per μm at 2.78 eV, and at 2.93 eV all of them do, a spread of 0.14 eV. The first polarisation lies at 33° from b and the last nearly perpendicular to the bc plane, 79° apart.", "Up to 10 eV, the mean ε₂, smoothed by 0.1 eV, has peaks of 11 at 3.8 eV and 0.90 at 7.1 eV.", "The mean index rises by 0.2658 from 656 to 486 nm, for an Abbe number of 5.7, which doesn't count, since the crystal absorbs at or near those wavelengths.", "Sunlight (AM1.5G) offers 3.8 mA/cm² above the band gap of 2.72 eV, of which a film 500 nm thick on a mirror, with no reflection at its front, absorbs 3.0. With only the radiative loss of a perfect absorber with that gap, a film's efficiency would be 6.7%.", "Spin–orbit coupling, which is left out, narrows the band gap by 0.06 eV, and may move the onsets by as much.", "The remaining notes are on the crystal's structure and ground state.", "The crystal's relaxation moved far from the starting structure."]}, "run_times": {"this_property": ["HSE06 single point with band energies (10 atoms, 36 k-points, bands at 11 k-points): 18 s on 16 vCPUs (AMD EPYC).", "r²SCAN+rVV10 single point with independent-particle optics (10 atoms, 4×4×4 k-mesh, 104 bands, k·p interpolation between the k-points): 38 s on 16 vCPUs (Intel Xeon).", "r²SCAN+rVV10 single point with independent-particle optics (10 atoms, 4×4×4 k-mesh, 1 k-point for the optics, 21 empty bands): 28 s on 16 vCPUs (Intel Xeon).", "Together these used 22 vCPU-minutes."]}}